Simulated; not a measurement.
{"formula": "TiSnS3", "space_group": "Pnma", "property": "relaxed structure and formation energy", "method": {"name": "r²SCAN+rVV10", "program": "dft", "known_error": "On crystals of molecules or chains in our tests, it missed measured formation enthalpies by 0.07 eV per atom and volumes by 3% on average. Its competing phases and elements may have used any of our builds. Put on one zero, their energies agreed within 0.13 meV per atom in nine of ten, but about one magnetic run in fifty ended in another state."}, "notes": ["A learned potential took the relaxation's first steps, and DFT finished it. No distortion of lower symmetry was looked for, except any that an order of spins or orbitals brings, so the crystal may be unstable against one.", "The values with spin–orbit coupling rest on a further run, with no atom moved. All the others leave it out.", "The hull is built from a list of measured and predicted phases of these elements, in the same method. Most of those were relaxed by a learned potential and then loosely by DFT, which in a few left the potential's cell as it was.", "In our tests the cohesive energies of 22 transition metals missed by 0.4 eV per atom on average, and a compound carries its elements' errors in proportion.", "A label such as S1 counts that element's sites, in the structure's order.", "Our list of phases has no other structure of this formula, so none was compared."], "caution": "Some of these results are doubtful; see the notes after them.", "values": {"formation_energy_eV_per_atom": -1.118, "energy_above_hull_meV_per_atom": 0, "cohesive_energy_eV_per_atom": 4.64, "band_gap_eV": 0.38, "gap_is_direct": false, "least_direct_gap_eV": 0.42, "density_g_per_cm3": 4.06, "volume_Å3_per_atom": 21.47, "magnetic_order": "none", "formation_energy_with_spin_orbit_eV_per_atom": -1.114, "band_gap_with_spin_orbit_eV": 0.38, "least_direct_gap_with_spin_orbit_eV": 0.42, "dimensions_of_bonding": 1, "is_polar": false, "nearest_neighbours_Å": {"Ti–S": 2.42, "Sn–S": 2.57}, "neighbours": {"Ti": "6 S (2 at 2.42, 2 at 2.43 and 2 at 2.47 Å) [TiS₆ octahedron, angles 86 to 94°]", "Sn": "4 S (2 at 2.57, 1 at 2.70 and 1 at 3.01 Å) [SnS₄, all to one side, with angles of 81, 84, 88 and 159°; 2 more S at 3.47 Å]", "S1": "3 Ti (1 at 2.42 and 2 at 2.47 Å) and 1 Sn at 3.01 Å", "S2": "2 Ti at 2.43 Å (94° apart) and 1 Sn at 2.70 Å", "S3": "1 Ti at 2.42 Å and 2 Sn at 2.57 Å"}, "shortest_distances_of_other_pairs_Å": {"Ti–Ti": 3.56, "Sn–Sn": 3.56, "Ti–Sn": 3.62}, "lowest_mixture_of_other_formulas": [{"formula": "TiS2", "space_group": "P-3m1", "share_of_atoms": 0.6, "formation_energy_eV_per_atom": -1.515, "structure_is_from": "the Materials Project"}, {"formula": "SnS", "space_group": "Pnma", "share_of_atoms": 0.4, "formation_energy_eV_per_atom": -0.522, "structure_is_from": "the Materials Project"}], "energy_above_that_mixture_meV_per_atom": -1}, "structure": {"cell": {"a": 8.971, "b": 3.563, "c": 13.435}, "sites": [["Ti", "4c", 0.1566, 0.25, 0.0477], ["Sn", "4c", 0.0454, 0.25, 0.6714], ["S", "4c", 0.0139, 0.25, 0.8946], ["S", "4c", 0.1795, 0.25, 0.4915], ["S", "4c", 0.2581, 0.25, 0.2146]], "relaxed_in": "r²SCAN+rVV10", "before_relaxation": {"source": "a calculated one from the Alexandria database", "space_group": "Pnma", "cell": {"a": 9.128, "b": 3.583, "c": 13.672}, "sites": [["Ti", "4c", 0.1536, 0.25, 0.0464], ["Sn", "4c", 0.053, 0.25, 0.6682], ["S", "4c", 0.0134, 0.25, 0.8957], ["S", "4c", 0.1834, 0.25, 0.4908], ["S", "4c", 0.2525, 0.25, 0.2118]]}}, "notes_on_the_results": {"notes": ["With a gap as narrow as this crystal's, r²SCAN+rVV10 can put the wrong valley lowest, as it does in Ge.", "Through its 6 S, Ti shares edges with 4 Ti and 2 Sn, and corners with 3 Sn. Through its 4 S, Sn shares edges with 2 Ti, and corners with 3 Ti and 2 Sn (Sn–S–Sn 88°).", "The strongest bonds, judged by their lengths, form chains, and the shortest contact between those is Sn–S at 3.01 Å.", "The formation energy is relative to ω-Ti (lower in r²SCAN+rVV10 than its usual form), grey Sn and orthorhombic S₈.", "No moments survive from a start with parallel spins.", "The band gap is indirect, from a point near k = (0.22, 0, 0) to the zone-boundary point k = (0.5, 0, 0). At their nearest, the two edges' k-points lie 0.20 Å⁻¹ apart. The least direct gap lies at a point near k = (0.25, 0, 0). Here k is in the reciprocal axes of the conventional cell.", "In r²SCAN+rVV10, a gap as narrow as this crystal's is often half the real one, or less."]}, "run_times": {"relaxation_and_ground_state": ["The learned potential PET-MAD, first guess at the structure, which DFT may not use (20 atoms): 16 s on 4 vCPUs (AMD EPYC).", "r²SCAN+rVV10 single point, 2 runs (20 atoms): 15 s (36 k-points) and 17 s (20 k-points, spin-polarised) on 4 vCPUs (AMD EPYC).", "r²SCAN+rVV10 single point (20 atoms, 128 k-points): 10 s on 16 vCPUs (AMD EPYC).", "r²SCAN+rVV10 relaxation, 2 runs (20 atoms): 11 s (84 k-points, 2 steps) and 24 s (48 k-points, 9 steps) on 16 vCPUs (AMD EPYC).", "r²SCAN+rVV10 single point with band energies, 2 runs (20 atoms, 60 k-points): 7 s (bands at 12 k-points) and 20 s (bands at 88 k-points) on 16 vCPUs (AMD EPYC).", "r²SCAN+rVV10+SOC single point with band energies (20 atoms, 36 k-points, bands at 14 k-points): 21 s on 16 vCPUs (AMD EPYC).", "Together these used 28 vCPU-minutes."]}}